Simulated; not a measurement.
{"formula": "LaTiAlGe2", "space_group": "I-4m2", "property": "orbital make-up of the electronic states", "method": {"name": "r²SCAN, with Löwdin's projections of the states", "program": "our DFT code", "known_error": "In our tests on 61 crystals, our DFT code and VASP agreed within 0.05 eV on a centre and 1 point on a share nine times in ten, but another choice of orbitals often changes a share by 10 to 60% of itself, and typically moves a centre by 0.1 eV, or by 0.3 for an early metal's d and 0.7 for a metal's p."}, "notes": ["Our DFT code projects the states on free atoms' orbitals, made orthogonal by Löwdin's method, and our own script averages over energy, so counts and shares are approximate.", "A shell's centre is the mean energy of the middle 80% of its filled states, over all its element's atoms, and its marks are the means around their 10% and 90% points. Its count includes its share of the bonds, so a formally empty shell has one too.", "Densities of states are of both spins, and are converged to about 5%, except beside narrow peaks and in dips. Those at the Fermi level are averaged over about 0.1 eV, so beside a steep edge they take in its tail.", "The rest of the states lies in shells that aren't named, such as most elements' outer s, or in no orbital, as between the atoms. Most metals' empty p shells aren't projected on, so their neighbours' counts and shares take in part of that weight.", "The d shell of La is wide enough to take in part of the neighbours' states, so its weight in the filled states and at the Fermi level can be too high.", "The f shell of La is empty in the free atom, so its count is mixed in from other states, and its weight in the filled states and at the Fermi level depends much on the projection."], "structure": {"cell": {"a": 4.112, "c": 12.02}, "sites": [["La", "2a", 0, 0, 0], ["Ti", "2c", 0, 0.5, 0.25], ["Al", "2d", 0, 0.5, 0.75], ["Ge", "4e", 0, 0, 0.3846]], "relaxed_in": "r²SCAN", "starting_structure": "a calculated one from the Alexandria database"}, "values": {"filled_shells": {"La 5d": {"electrons_per_atom": 2.3, "centre_eV": -2.49, "lower_mark_eV": -8.0, "upper_mark_eV": -0.2}, "La 4f": {"electrons_per_atom": 0.2, "centre_eV": -1.76, "lower_mark_eV": -5.3, "upper_mark_eV": -0.2}, "Ti 3d": {"electrons_per_atom": 2.9, "centre_eV": -1.75, "lower_mark_eV": -5.0, "upper_mark_eV": -0.2}, "Al 3p": {"electrons_per_atom": 2.1, "centre_eV": -4.1, "lower_mark_eV": -9.5, "upper_mark_eV": -1.2}, "Ge 4s": {"electrons_per_atom": 1.3, "centre_eV": -9.09, "lower_mark_eV": -10.5, "upper_mark_eV": -4.1}, "Ge 4p": {"electrons_per_atom": 2.9, "centre_eV": -3.2, "lower_mark_eV": -6.1, "upper_mark_eV": -1.5}}, "states_at_the_fermi_level_per_eV_per_atom": 0.51, "mean_states_per_eV_per_atom_in_ranges_from_the_fermi_level": {"−1.5 to 0 eV": 0.4, "−0.3 to 0 eV": 0.61, "0 to 0.3 eV": 0.93, "0 to 1.5 eV": 0.81}, "shares_at_the_fermi_level_percent": {"Ti 3d": 45, "La 5d": 32, "Ge 4p": 10, "La 4f": 4, "Al 3p": 3, "Ge 4s": 1, "the rest": 6}, "states_at_the_fermi_level_per_eV_per_atom_of_its_element": {"La 5d": 0.81, "La 4f": 0.09, "Ti 3d": 1.13, "Al 3p": 0.088, "Ge 4s": 0.013, "Ge 4p": 0.13}}, "ground_state": {"method": "r²SCAN", "program": "our DFT code", "energy_above_hull_meV_per_atom": 85, "magnetic_order": "none"}, "notes_on_the_results": {"notes": ["Energies are from the Fermi level, and states are counted down to −12 eV, or −17 for La 5d, Ti 3d, Al 3p, Ge 4s and Ge 4p. A shell may have gaps between its marks, so its centre is a mean and needn't be a level. Weight in a distant band can pull a mark far out, and the centre too.", "Within 1.5 eV of the Fermi level the density of states, per eV and atom and averaged over about 0.1 eV, is highest (1.29) at +0.25 eV. It stays above half of that from +0.12 to +0.47 eV. Within 1.5 eV of the Fermi level it is lowest (0.22) at −0.85 eV."]}, "run_times": {"this_property": ["Our DFT code, r²SCAN single point with density of states (5 atoms, 9×9×9 k-mesh, 17×17×17 k-mesh for the density of states): 51 s on 4 vCPUs (AMD EPYC)."]}}